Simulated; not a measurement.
{"formula": "Mn2F5", "space_group": "C2/c", "property": "magnetic ground state among collinear orders", "method": {"name": "r²SCAN+U (U = 1.7 eV on Mn)", "program": "dft", "known_error": "On oxides and halides with a U in our tests, it told rightly whether a magnet has a net moment or is an antiferromagnet in 158 of 184, missed measured ordered moments by 0.3 μB on average, and gave an order to 10 of 11 that really have none. Its competing phases and elements may have used any of our builds. Put on one zero, their energies agreed within 0.13 meV per atom in nine of ten, but about one magnetic run in fifty ended in another state."}, "notes": ["The moments are spins alone, and a site's is that within a sphere whose radius is about 0.4 of its atom's shortest bond.", "A label such as F3 counts that element's sites, in the structure's order."], "caution": "Some of these results are doubtful; see the notes after them.", "values": {"magnetic_order": "antiferromagnetic", "kind_of_order_is_decided_in_this_method": false, "net_moment_μB_per_formula_unit": 0.0, "list_of_orders": [{"order": "the ground state's order (spins opposed in none of the Mn–Mn pairs at 3.39 Å, none at 3.47 Å, all at 3.63 Å, 1/3 at 3.75 Å, all at 4.08 Å, none at 4.09 Å and all at 4.47 Å)", "energy_meV_per_magnetic_atom": -3.9}, {"order": "parallel spins", "energy_meV_per_magnetic_atom": 0}, {"order": "spins opposed in all of the Mn–Mn pairs at 3.39 Å, half at 3.47 Å, all at 3.63 Å, none at 3.75 Å, all at 4.08 Å, half at 4.09 Å and all at 4.47 Å", "energy_meV_per_magnetic_atom": 3.5}, {"order": "spins opposed in all of the Mn–Mn pairs at 3.39 Å, half at 3.47 Å, none at 3.63 Å, 1/3 at 3.75 Å, none at 4.08 Å, half at 4.09 Å and none at 4.47 Å", "energy_meV_per_magnetic_atom": 5.9}, {"order": "spins opposed in none of the Mn–Mn pairs at 3.39 Å, half at 3.47 Å, all at 3.63 Å, all at 3.75 Å, none at 4.08 Å, half at 4.09 Å and all at 4.47 Å", "energy_meV_per_magnetic_atom": 164}]}, "structure": {"cell": {"a": 12.408, "b": 4.779, "c": 5.298, "beta": 98.05}, "sites": [["Mn", "8f", 0.123, 0.2219, 0.1005], ["F", "4e", 0, 0.9697, 0.25], ["F", "8f", 0.0966, 0.4424, 0.3951], ["F", "8f", 0.2056, 0.0646, 0.833]], "relaxed_in": "r²SCAN+U (U = 1.7 eV on Mn)", "starting_structure": "a calculated one from the Materials Project"}, "ground_state": {"method": "r²SCAN+U", "program": "dft", "energy_above_hull_meV_per_atom": 47}, "notes_on_the_results": {"notes": ["By their coarse meshes of k-points, the list's energies can be several meV off.", "Started from a learned potential's guess instead, DFT relaxes the crystal into another form, with space group C2/c and 12.36 Å³ per atom, which is 14 meV per atom lower. That form is antiferromagnetic, with moments of up to 3.76 μB within atomic spheres.", "The crystal lies 47 meV per atom above another structure of this formula, one from our own calculations in space group P-1.", "The magnetic order is undecided, since the lowest states are too close to rank with confidence. One of them has a net moment of 9.0 μB per formula unit, and the values are for another. Spins are parallel out to 3.47 Å, and opposed in all of the Mn–Mn pairs at 3.63 Å and in 1/3 at 3.75 Å. The spins form (100) layers 3.1 Å apart, two up and two down. The pairs that F bridges at over 140° are Mn–F–Mn at 3.75 Å (150°), all parallel.", "This is the lowest state found from 14 collinear starts. The list's distances and energies, per Mn, are from rougher runs with fewer k-points, on the structure relaxed from parallel spins. With the full k-points, and relaxed only where that promised a gain, this state lies 3.9 meV per Mn below parallel spins. Relaxing this order promised next to no gain, so its structure is the one to which the parallel start relaxed. The list leaves out further states, from +5.9 up.", "The electrons with a U may settle in several states, and this is the lowest that a search found in this cell.", "The crystal comes out as a metal with its U, which suits insulators: a U favours moments, and an order of charges or orbitals that would open a gap can be missed."]}}